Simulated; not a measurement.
{"series": "Interstitials at the 30° Shockley partial (Zn core) in ZnSe", "what_changes": "the defect", "about": "These values are gathered from the members' own records, and the series may have further members that aren't given here. A pair of members is compared in the methods that have both. The methods disagree on it if two put it in opposite orders, each by more than any stated margin, and it's otherwise too close to tell if one is within that margin. Signs are counted likewise. A percentage is null where the mean size is within the margin. Agreement between methods doesn't show that they're right.", "quantities": [{"quantity": "the binding energy at the best place found, with the Fermi level at mid-gap unless a note says otherwise, in eV (positive for attraction)", "methods_and_checks": ["Plane-wave PAW DFT, on periodic arrays of dislocations 1 to 4 nm apart. r²SCAN relaxed the structures, and the other methods are single points. This kind of calculation missed its small check against measurements. In Si, r²SCAN binds neutral O 44% and neutral B 90% more strongly than measured, and neutral Au 53% more weakly, though measurements average over sites. A weaker check of sites, mostly against images of nitride alloys, passed with 9 of 10: in eight cases in GaN, AlN and diamond (four from one experiment) r²SCAN puts the solute on the observed side of the core, as its size alone would, and in GaN it picks the dislocation that gathers more Al, but not the one that gathers more Mg. Binding energies in other hosts, and the charge levels, are unchecked."], "members": [{"member": "H", "note": "Its charge is −1 at the core and +1 in the perfect crystal. Its record lists doubts.", "r²SCAN": 1.4, "HSE06": 1.13, "dielectric-dependent r²SCAN hybrid": 1.34}, {"member": "Li", "note": "Its charge is +1 at the core and +1 in the perfect crystal. Its record lists doubts."}, {"member": "Na", "note": "Its charge is +1 at the core and +1 in the perfect crystal. Its record lists doubts.", "r²SCAN": 0.03, "HSE06": 0.02, "dielectric-dependent r²SCAN hybrid": 0.02}, {"member": "Cl", "note": "Its charge is −1 at the core and +1 in the perfect crystal. Its record lists doubts.", "r²SCAN": 2.38, "HSE06": 2.16, "dielectric-dependent r²SCAN hybrid": 2.36}, {"member": "Cu", "note": "Its charge is +1 at the core and +1 in the perfect crystal. Its record lists doubts.", "r²SCAN": -0.05, "HSE06": -0.06, "dielectric-dependent r²SCAN hybrid": -0.06}, {"member": "Ag", "note": "Its charge is +1 at the core and +1 in the perfect crystal. Its record lists doubts.", "r²SCAN": 0.02, "HSE06": -0.01, "dielectric-dependent r²SCAN hybrid": -0.01}]}]}